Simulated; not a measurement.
{"formula": "Mg4SiTe6", "space_group": "Cc", "property": "spin–orbit splittings at the band edges", "method": {"name": "r²SCAN with spin–orbit coupling", "program": "dft", "known_error": "In our tests on 11 semiconductors with no atom heavier than tellurium, r²SCAN's split-off energies were typically 5% under the measured ones (in Carrier and Wei, arXiv:cond-mat/0403409), while its gaps are usually too narrow, and its spin splittings have had only one test against measurement (Sakano et al., arXiv:1205.3005)."}, "notes": ["The bands, and so the gap, were made self-consistent with spin–orbit coupling, with no atom moved.", "Coordinates of k are in the reciprocal axes of the conventional cell.", "The remaining notes are on the crystal's structure and ground state.", "Without spin–orbit coupling, a narrow gap in r²SCAN+rVV10 of a compound of Sb, Te, Hg or Tl can be too wide as well as too narrow."], "structure": {"cell": {"a": 13.75, "b": 7.857, "c": 13.741, "beta": 110.07}, "sites": [["Mg", "4a", 0, 0.0791, 0], ["Mg", "4a", 0.1338, 0.3113, 0.3464], ["Mg", "4a", 0.3215, 0.3928, 0.694], ["Mg", "4a", 0.3467, 0.11, 0.009], ["Si", "4a", 0.0699, 0.2255, 0.7559], ["Te", "4a", 0.1153, 0.48, 0.6715], ["Te", "4a", 0.1414, 0.0342, 0.2049], ["Te", "4a", 0.1472, 0.276, 0.9461], ["Te", "4a", 0.3233, 0.2454, 0.5078], ["Te", "4a", 0.3785, 0.2577, 0.2059], ["Te", "4a", 0.4504, 0.2703, 0.8877]], "relaxed_in": "r²SCAN+rVV10", "starting_structure": "a calculated one from the Alexandria database"}, "values": {"r²SCAN_gap_without_the_coupling_eV": 1.07, "r²SCAN_gap_with_the_coupling_eV": 1.0, "valence_top_at": "near k = (0, 0, 0.04)", "conduction_bottom_at": "Γ", "valence_spin_splitting_meV": 5, "valence_spin_splitting_coefficient_α_eV_Å": 0.14, "conduction_spin_splitting_meV": 0, "conduction_spin_splitting_coefficient_α_eV_Å": 0.08}, "ground_state": {"method": "r²SCAN+rVV10", "program": "dft", "energy_above_hull_meV_per_atom": 26, "magnetic_order": "none"}, "notes_on_the_results": {"notes": ["Without the coupling, neither edge is a threefold level that lies clear of the other bands, so no split-off energy is given.", "Spins at the valence edge: the band's two branches lie 5.2 meV apart. The edge lies 0.020 Å⁻¹ from Γ, where time reversal makes them meet, and 1.1 meV higher than the band there. Near Γ they part by 2αk, with a linear coefficient α of 0.14 eV Å roughly across [3 0 1] and next to nothing along it. The spins circle round the point at right angles to k, in Rashba's pattern. Their component along any one axis makes up at most 56% of their squared length, with each direction of k weighted by its splitting squared. Rashba's pattern makes up 100% of the spins' squared length, with the same weights.", "Spins at the conduction edge: the band's two branches lie within 1 meV of each other. Near Γ they part by 2αk, with a linear coefficient α of 0.08 eV Å along [0 1 0] and next to nothing across it. The spins keep mostly to one axis, roughly along [0 0 1]. Their component along it makes up 94% of their squared length, with each direction of k weighted by its splitting squared. Rashba's pattern makes up 42% of the spins' squared length, with the same weights."]}, "run_times": {"this_property": ["r²SCAN single point (22 atoms, 15 k-points): 25 s on 4 vCPUs (AMD EPYC).", "r²SCAN single point (22 atoms, 64 k-points): 18 s on 16 vCPUs (AMD EPYC).", "r²SCAN single point with band energies (22 atoms, 15 k-points, bands at 61 k-points): 39 s on 16 vCPUs (AMD EPYC).", "r²SCAN single point with band energies (22 atoms, 15 k-points, bands at 5 k-points): 30 s on 4 vCPUs (AMD EPYC).", "r²SCAN+SOC single point with band energies (22 atoms, 15 k-points, with a search for the band edges over many further k-points): 3.0 min on 16 vCPUs (AMD EPYC).", "Together these used 67 vCPU-minutes."]}}